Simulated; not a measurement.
{"formula": "LaY2MgC", "space_group": "P4/mmm", "property": "plasma frequency and Fermi velocity", "method": {"name": "r²SCAN", "program": "The DFT code and BoltzTraP2 26.3.1", "known_error": "In our tests on 28 metals, its plasma frequencies missed the measured ones by 13% in the median and were mostly too high, most of all in the magnets Fe and FeSn, at 1.7 and 2.6 times the measured."}, "notes": ["BoltzTraP2 interpolated the bands from 1330 irreducible k-points. The sums over the Fermi surface are at 300 K, without spin–orbit coupling. The plasma frequency is Drude's, unscreened. All electrons are taken to have one mean free path λ, which isn't calculated. Correlations that make electrons heavier are left out.", "These are the figures of the magnetic order that is given, and can change much with that order."], "structure": {"cell": {"a": 4.976, "c": 5.377}, "sites": [["La", "1a", 0, 0, 0], ["Y", "2e", 0, 0.5, 0.5], ["Mg", "1c", 0.5, 0.5, 0], ["C", "1b", 0, 0, 0.5]], "relaxed_in": "r²SCAN", "starting_structure": "a calculated one from the Alexandria database"}, "values": {"plasma_frequency_eV": 1.8, "rms_fermi_velocity_1e5_m_per_s": 2.62, "resistivity_times_mean_free_path_1e-16_ohm_m2": 42.2, "lowest_plasma_frequency_eV": 1.71, "highest_plasma_frequency_eV": 1.84, "resistivity_times_mean_free_path_along_best_axis_1e-16_ohm_m2": 41.8, "resistivity_times_mean_free_path_along_worst_axis_1e-16_ohm_m2": 43.2}, "ground_state": {"method": "r²SCAN", "program": "dft", "energy_above_hull_meV_per_atom": 76, "magnetic_order": "antiferromagnetic"}, "notes_on_the_results": {"notes": ["The plasma frequency is 1.84 eV in the ab plane and 1.71 along c, with a root mean square of 1.80. On their own k-mesh, these sums have 0.48 states per eV and atom at the Fermi level.", "The resistivity times λ is 41.8 × 10⁻¹⁶ Ω m² in the ab plane and 43.2 along c, with a harmonic mean of 42.2.", "The remaining notes are on the crystal's structure and ground state.", "Each spin is spread over several atoms or lies between them. The spin density's absolute value adds up to 0.74 μB per formula unit, and the moments within atomic spheres, without their signs, to 0.07. The state that counts as parallel spins has a net moment of 0.63 μB per formula unit. DFT often gives a metal weak moments that the real one lacks, so this one's may not be real."]}, "run_times": {"this_property": ["r²SCAN single point with band energies, 7 runs (10 atoms, 7×7×7 k-mesh, spin-polarised): from 88 s (bands at 40 k-points) to 4.7 min (bands at 320 k-points) on 4 vCPUs (Intel Xeon), summing to 18 min.", "r²SCAN single point with band energies, 3 runs (10 atoms, 7×7×7 k-mesh, spin-polarised): from 40 s (bands at 665 k-points) to 3.4 min (bands at 520 k-points) on 16 vCPUs (Intel Xeon), summing to 5.4 min.", "BoltzTraP2, band interpolation and Boltzmann transport, 5 runs (10 atoms, 18 bands): from 6 s (40 irreducible k-points) to 27 s (1,330 irreducible k-points) on 4 vCPUs, summing to 53 s.", "Together these used 2.7 vCPU-hours."]}}